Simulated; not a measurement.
{"formula": "HfNb2Mo", "space_group": "Immm", "property": "electric field gradients and quadrupole couplings", "method": {"name": "r²SCAN", "program": "dft", "known_error": "In our tests on 74 crystals, 83 quadrupole couplings of various elements lay typically 10% from the measured ones, and within 25% four times in five, though small ones can be far off."}, "notes": ["The gradients are for atoms at rest. Vzz is the tensor's principal value of largest size. A coupling is the size of eQVzz/h, for the isotope's tabulated quadrupole moment Q (Stone, IAEA, INDC(NDS)-0833, 2021).", "Spin–orbit coupling is left out, which can move the gradients at and beside Hf. In our tests it moved some heavy elements' by next to nothing, and Bi's in Bi₂Se₃ by over half."], "caution": "Some of these results are doubtful; see the notes after them.", "structure": {"cell": {"a": 3.293, "b": 4.716, "c": 9.394}, "sites": [["Hf", "2a", 0, 0, 0], ["Nb", "4j", 0.5, 0, 0.2677], ["Mo", "2c", 0.5, 0.5, 0]], "relaxed_in": "r²SCAN", "starting_structure": "a calculated one from the Alexandria database"}, "values": {"sites": {"Hf": {"Vzz_1e21_V_per_m2": -9.49, "asymmetry": 0.12, "isotope": "177Hf", "quadrupole_coupling_size_MHz": 774, "highest_NQR_line_MHz": 166}, "Nb": {"Vzz_1e21_V_per_m2": -1.17, "asymmetry": 0.23, "Vzz_axis": "along a", "isotope": "93Nb", "quadrupole_coupling_size_MHz": 9.06, "highest_NQR_line_MHz": 1.5}, "Mo": {"Vzz_1e21_V_per_m2": -1.8, "asymmetry": 0.93, "isotope": "95Mo", "quadrupole_coupling_size_MHz": 0.958, "highest_NQR_line_MHz": 0.256}}}, "ground_state": {"method": "r²SCAN", "program": "dft", "energy_above_hull_meV_per_atom": 20, "magnetic_order": "none"}, "notes_on_the_results": {"notes": ["By Löwdin's projections, Nb's d orbitals hold 4.33 electrons, and dxy + dx²−y² − (dxz + dyz)/2 − dz² is −0.01, with z along the axis of Vzz. These counts move charge from anions to cations, so they compare only between sites with like neighbours, and to about 0.03 electron. A positive imbalance makes Vzz more positive, but uneven p orbitals, which aren't counted, often outweigh it.", "At Hf and Mo, a coarser mesh of k-points may change the gradient by up to a quarter, or by 0.04 × 10²¹ V/m² where it is small.", "Where the asymmetry is near 1, Vzz's sign and axis say little."]}, "run_times": {"this_property": ["r²SCAN single point with electric field gradients, 2 runs (4 atoms): 11 s (5,488 k-points) and 33 s (13,824 k-points) on 16 vCPUs (AMD EPYC).", "r²SCAN single point (4 atoms, 2,880 k-points): 35 s on 4 vCPUs (AMD EPYC).", "Together these used 14 vCPU-minutes."]}}